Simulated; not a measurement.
{"formula": "Sr5CaO6", "space_group": "C2/m", "property": "refractive index and optical absorption", "method": {"name": "r²SCAN by independent particles, moved to HSE06's gap, without excitons, local fields, phonons or spin–orbit coupling", "program": "dft", "known_error": "In our tests on 54 crystals with direct gaps over 1.2 eV, it missed the refractive index measured below the gap by 3% on average, while Abbe numbers were about a quarter too high, and absorption near the edge was often only half the measured."}, "notes": ["The onsets rest on HSE06's gap, which is too narrow in such oxides, and leave out excitons, which lower a real edge and so take back some of that error: little of it in MgO, and more than all of it in cubic Li₂O.", "Coordinates of k are in the reciprocal axes of the conventional cell.", "The remaining notes are on the crystal's structure and ground state.", "The gap in r²SCAN is typically 20 to 30% too narrow, by our tests."], "structure": {"cell": {"a": 6.251, "b": 10.827, "c": 6.246, "beta": 109.48}, "sites": [["Sr", "2a", 0, 0, 0], ["Sr", "4g", 0, 0.3348, 0], ["Sr", "4h", 0, 0.1668, 0.5], ["Ca", "2d", 0, 0.5, 0.5], ["O", "4i", 0.2582, 0, 0.744], ["O", "8j", 0.2436, 0.3383, 0.7456]], "relaxed_in": "r²SCAN", "starting_structure": "a calculated one from the Alexandria database"}, "values": {"refractive_index_at_long_wavelengths": 1.82, "electronic_permittivity": 3.33, "refractive_index_at_589_nm": 1.86, "birefringence_at_long_wavelengths": 0.001, "birefringence_at_589_nm": 0.001, "abbe_number": 37, "onset_of_direct_absorption_at_1_per_μm_eV": 4.96, "onset_above_band_gap_eV": 0.12, "onset_of_direct_absorption_at_10_per_μm_eV": 5.29, "direct_absorption_at_589_nm_per_μm": 0, "efficiency_of_an_ideal_solar_cell_0.5_μm_thick_by_direct_absorption_percent": 0.0}, "ground_state": {"method": "r²SCAN", "program": "dft", "energy_above_hull_meV_per_atom": 17, "magnetic_order": "none"}, "notes_on_the_results": {"notes": ["Every transition is moved up by 1.03 eV, which makes the least direct gap 4.95 eV, as in HSE06. The band gap in HSE06 is 4.84 eV, and without phonons nothing is absorbed between the two.", "The transition across r²SCAN's least direct gap, at the zone-boundary point k = (0.5, 0.5, −0.5), is weak: its Kane energy 2|p|²/m is 0.94 eV, as a mean over polarisations. The first transition at that point whose mean Kane energy is 1 eV or more lies 0.03 eV higher.", "The polarisations' onsets lie close together: their spread, from where one reaches 1 per μm to where all do, is 0.03 eV.", "Up to 12 eV, the mean ε₂, smoothed, has peaks of 3.8 at 9.7 eV and 4.8 at 11.0 eV."]}, "run_times": {"this_property": ["HSE06 single point with band energies (12 atoms, 3×3×3 k-mesh, bands at 3 k-points): 26 s on 16 vCPUs (AMD EPYC).", "r²SCAN single point with independent-particle optics, 2 runs (12 atoms, 100 k-points): 15 s (1 k-point for the optics, 53 empty bands) and 9.1 min (71 empty bands) on 4 vCPUs (AMD EPYC).", "Together these used 44 vCPU-minutes."]}}